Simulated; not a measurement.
{"formula": "Ba2NiPtO6", "space_group": "P-3m1", "property": "lattice thermal conductivity", "of": {"temperature_K": 300}, "method": {"name": "harmonic phonons by finite displacements in r²SCAN+U", "program": "Our DFT code for the forces and phonopy 4.13 for the interpolation, with our own scripts for the force constants and sums", "known_error": "In our tests of r²SCAN, 11 of 136 crystals with a measured structure had an imaginary mode, and in 7 crystals whose lowest mode was at 20i to 73i cm⁻¹, VASP's lay within 9 cm⁻¹ of it."}, "notes": ["The values leave out spin–orbit coupling.", "The remaining notes are on the crystal's structure and ground state.", "In a compound of low-spin Fe, Co or Ni without moments, the gap in r²SCAN+U can be too wide as well as too narrow.", "With spin–orbit coupling a gap in r²SCAN+U is usually too narrow, so it needn't be nearer the real one than the gap without."], "structure": {"cell": {"a": 5.672, "c": 5.134}, "sites": [["Ba", "2d", "1/3", "2/3", 0.2148], ["Ni", "1a", 0, 0, 0], ["Pt", "1b", 0, 0, 0.5], ["O", "6i", 0.1495, 0.8505, 0.7703]], "relaxed_in": "r²SCAN+U (U = 2.4 eV on Ni)", "starting_structure": "a calculated one from the Alexandria database"}, "values": {"conductivity_W_per_m_K": null}, "ground_state": {"method": "r²SCAN+U", "program": "our DFT code", "energy_above_hull_meV_per_atom": 14, "magnetic_order": "none"}, "notes_on_the_results": {"notes": ["No conductivity was calculated, since the Boltzmann equation needs every phonon to be real.", "There are imaginary modes at 1 of the 4 wavevectors that were calculated. The lowest calculated mode is 30i cm⁻¹ at M. It has 54% of its kinetic energy on Pt, 29% on O and 17% on Ni, and moves the atoms mostly along c. So the crystal would distort at 0 K, unless zero-point motion prevents it. Heat can make such a structure stable, which harmonic phonons can't show."]}, "run_times": {"this_property": ["Our DFT code, r²SCAN+U single point, 11 runs (10 atoms, 6×6×6 k-mesh): 12 to 33 s each on 4 vCPUs (AMD EPYC), summing to 5.2 min.", "Our DFT code, r²SCAN+U single point, 24 runs (20 atoms, 108 k-points): 17 to 24 s each on 16 vCPUs, summing to 8.0 min.", "Our DFT code, r²SCAN+U DFPT permittivity and Born charges with their ground state (10 atoms, 180 k-points, further k-points of its own for the field's response): 24 s on 16 vCPUs (AMD EPYC).", "phonopy, phonon spectrum and thermal properties from given force constants (10 atoms): 3 s on 4 vCPUs (AMD EPYC).", "phonopy, phonon density of states from given force constants (10 atoms): 2 s on 4 vCPUs (AMD EPYC).", "Together these used 2.6 vCPU-hours."]}}